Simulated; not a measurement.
{"formula": "In2O3", "crystal": "In2O3", "space_group": "Ia-3", "property": "how much a point defect lowers the lattice thermal conductivity", "of": {"defect": "Li on In's site", "site": "24d (0.2838, 0, 0.25)", "charge": -2, "unpaired_electrons": 0, "guest's_distance_from_that_site_in_r²SCAN_Å": 0.14, "masses_amu": {"Li": 6.9, "In": 114.8}, "1e20_per_cm3_as_percent_of_the_atoms": 0.13}, "series": ["Defects on In's site in In2O3, at a charge of −2, as scatterers of heat", "Li on In's site in In2O3, at each charge, as a scatterer of heat", "Li on In's site in different crystals, at a charge of −2, as a scatterer of heat"], "method": {"programs": "VASP 6.6.1 for the forces, phono3py 4.13 for three-phonon scattering and the Boltzmann equation, FourPhonon 1.3 for four-phonon scattering, and our own scripts for the sum over the three lowest branches, isotope scattering (by Tamura's formula), relaxations, force constants and T-matrix", "steps": ["The defect's spin and starting structure were taken from a separate search of ours in VASP, among several structures. By that search's energies in r²SCAN, set against HSE06's band edges, this is its stable charge for Fermi levels from 1.7 to 2.61 eV above the valence-band top, in a gap of 2.61 eV.", "It was relaxed in r²SCAN in supercells of 80 and 160 sites, and from r²SCAN's structure in HSE06 and in PBEsol in 80, each at that method's own lattice constants, in a uniform background charge. Its distances and stretching constants are given for the large supercell in r²SCAN, and for the small one in the other two.", "In each of those, force constants were calculated for the guest and its first neighbours, and for any far-moved or spin-bearing atoms and their neighbours, by moves of ±0.02 Å, with symmetry used for equivalent atoms. In r²SCAN's small supercell that was done for the nearest 13 atoms, out to about the second neighbours, and every method takes the outer ones' part from there. HSE06 and PBEsol take the change from the small supercell to the large one from r²SCAN. Further out, to about 9 Å, the change in the force constants comes from the defect's strain and the pure crystal's third-order constants.", "Each phonon's rate of scattering is the T-matrix's, which holds to all orders for one defect in an endless crystal (after Mingo and others, 2010). It's averaged over the defect's orientations, multiplied by the concentration, and added to the phonon's other rates. A rate that is given for a frequency is a weighted mean over the phonons within about 12% of it, each scaled to it as the fourth power (or within about 20% and as the square, for the pure crystal's). So near a sharp resonance it can be far from the rate at that very frequency. Mass and bonds interfere, so their separate parts don't add up to the whole. A resonance here is a frequency at which one scattering channel's phase shift rises through an odd multiple of π/2, where that channel scatters as strongly as it can. It may be sharp or very broad, and is counted only if the shift goes on by at least 0.1π before it falls back. The shifts are found with the crystal's spectrum smoothed over about 0.2% of its highest frequency, so a resonance that needs a sharper feature of that spectrum, such as a flat band's edge, isn't counted. In 200 tests on coarser grids of frequencies and wavevectors, 96% gave the same result within 3%. In the others the lowest resonance moved by up to 60%, or was found on only one grid.", "The pure crystal was relaxed in each method, at 0 K and with no thermal expansion. HSE06's was relaxed in r²SCAN with the hybrid's change in the forces and stress added, as found in a supercell of 80 atoms.", "Its harmonic force constants come from moving each atom by ±0.02 Å, in r²SCAN in a supercell of 160 atoms. HSE06's and PBEsol's are those, plus the method's own difference from r²SCAN in 80 atoms. Each supercell has one k-point, away from Γ, and a cutoff of 420 eV. The dipoles' long-range part has VASP's Born charges in PBEsol, and the electronic permittivity in r²SCAN from our DFT code. It's multiplied by 1.06 in HSE06 and 0.88 in PBEsol, as fitted to their distant force constants.", "Its third- and fourth-order constants were fitted to the forces in small, randomly shaken supercells, in r²SCAN and in PBEsol. HSE06 has no fit of its own. It takes r²SCAN's, with the third order multiplied by 1.03, the ratio of the two methods' cubic forces in one shaken supercell.", "The conductivity is the lattice's alone, with three-phonon, four-phonon and natural isotope scattering, and is a mean over directions unless one is named. Relaxation times were summed over a mesh of 343 wavevectors, except in the three lowest branches, which our own script summed over 6,000 distinct ones that crowd towards Γ. There the three- and four-phonon rates are interpolated, with the three-phonon ones near Γ calculated on meshes two and four times as fine. For longer waves than were calculated, both are taken to fall as the square of the frequency. What the full solution of the Boltzmann equation adds to the relaxation times' result was taken from a mesh of 125 wavevectors, and the tunnelling between branches was added."], "known_error": "This method missed our pass mark against measurements at 300 K. For 11 impurities that give few free carriers, r²SCAN's added thermal resistivity is typically off by a factor of 1.6, either way, where the mark was 1.5. The worst three are off by 2.5 to 3, and the conductivity itself typically by 22%. Of 21 pairs of their samples that differ clearly, 15 are in the right order. A twelfth impurity gave no result. No oxide is in that check. It's much worse for dopants that give free carriers. For five in Si, 3C-SiC and GaN, the measured added resistivity is typically four times r²SCAN's, and can be far more, probably because the carriers' own scattering is left out. So these values aren't those of a crystal with that many free carriers. The change in the force constants is cut off beyond the nearest atoms, in every method alike. Against r²SCAN's own forces for a frozen sound wave, on ten dopants, that put the bonds' part of the scattering off by about 10% in the middle of the acoustic band, and by a typical factor of 1.5 (2.7 at worst) at the lowest frequencies tested, either way. Against published calculations of 12 defects, r²SCAN's added resistivity is within 40% for nine. For three shallow dopants it's about two to four times smaller than theirs, which we haven't explained."}, "results": {"r²SCAN": {"mean_conductivity_at_300_K_without_free_carriers_W_per_m_K": {"pure": 12.9, "1e17 per cm³": 12.9, "1e18 per cm³": 12.8, "1e19 per cm³": 12.5, "1e20 per cm³": 10.4, "1e21 per cm³": 5.55}, "defects_per_cm3_that_lower_it_by": {"a tenth": 4.2e+19, "half": 6.5e+20}, "with_1e20_defects_per_cm3": {"fall_at_300_K_percent": 19, "added_thermal_resistivity_at_300_K_m_K_per_kW": 19, "conductivity_at_300_K_with_part_of_the_scattering_W_per_m_K": {"the change of mass alone": 12.2, "the change of the bonds alone": 8.56}, "other_conductivities_W_per_m_K": {"at 200 K": {"pure": 22.4, "with_defects": 15.8}, "at 400 K": {"pure": 9.29, "with_defects": 7.98}, "at 600 K": {"pure": 6.12, "with_defects": 5.57}, "with boundaries that limit free paths to 20 nm, at 300 K": {"pure": 3.85, "with_defects": 3.34}, "with boundaries that limit free paths to 100 nm, at 300 K": {"pure": 6.41, "with_defects": 5.21}, "with boundaries that limit free paths to 1000 nm, at 300 K": {"pure": 10.1, "with_defects": 8.02}}, "below_which_half_of_the_heat_is_carried_by_relaxation_times_at_300_K": {"frequency_THz": {"pure": 1.6}, "free_path_nm": {"pure": 140}}, "mean_scattering_rates_of_phonons_at_300_K_per_ns": {"0.5 THz": {"by_the_defects": 0.11, "by_their_mass_alone": 0.013, "by_their_bonds_alone": 0.12, "in_the_pure_crystal": 4.0}, "1 THz": {"by_the_defects": 1.7, "by_their_mass_alone": 0.2, "by_their_bonds_alone": 21, "in_the_pure_crystal": 14}, "1.5 THz": {"by_the_defects": 8.9, "by_their_mass_alone": 0.91, "by_their_bonds_alone": 42, "in_the_pure_crystal": 30}, "2 THz": {"by_the_defects": 29, "by_their_mass_alone": 2.6, "by_their_bonds_alone": 73, "in_the_pure_crystal": 52}, "3 THz": {"by_the_defects": 56, "by_their_mass_alone": 11, "by_their_bonds_alone": 45, "in_the_pure_crystal": 110}, "4 THz": {"by_the_defects": 85, "by_their_mass_alone": 36, "by_their_bonds_alone": 78, "in_the_pure_crystal": 190}}}, "lowest_resonance": {"frequency_THz": 3.9}, "the_guest's_neighbours": [{"to": "2 O", "distance_Å": 2.06, "stretching_constant_eV_per_Å2": 0.4}, {"to": "2 O", "distance_Å": 2.35, "stretching_constant_eV_per_Å2": -0.9}, {"to": "2 O", "distance_Å": 2.44, "stretching_constant_eV_per_Å2": -0.9}], "In's_neighbours_in_the_pure_crystal": [{"to": "2 O", "distance_Å": 2.14, "stretching_constant_eV_per_Å2": 6.1}, {"to": "2 O", "distance_Å": 2.21, "stretching_constant_eV_per_Å2": 3.6}, {"to": "2 O", "distance_Å": 2.23, "stretching_constant_eV_per_Å2": 3.3}], "principal_stiffnesses_against_moving_that_atom_alone_eV_per_Å2": {"Li": [1.5, 2.4, 2.7], "In in the pure crystal": [12.9, 16.6, 19.3]}}, "HSE06": {"mean_conductivity_at_300_K_without_free_carriers_W_per_m_K": {"pure": 12.3, "1e17 per cm³": 12.3, "1e18 per cm³": 12.2, "1e19 per cm³": 11.9, "1e20 per cm³": 9.52, "1e21 per cm³": 4.88}, "defects_per_cm3_that_lower_it_by": {"a tenth": 3.3e+19, "half": 5.2e+20}, "with_1e20_defects_per_cm3": {"fall_at_300_K_percent": 23, "added_thermal_resistivity_at_300_K_m_K_per_kW": 24, "conductivity_at_300_K_with_part_of_the_scattering_W_per_m_K": {"the change of mass alone": 11.8, "the change of the bonds alone": 8.3}, "other_conductivities_W_per_m_K": {"at 200 K": {"pure": 21.1, "with_defects": 14.0}, "at 400 K": {"pure": 8.93, "with_defects": 7.43}, "at 600 K": {"pure": 5.99, "with_defects": 5.33}, "with boundaries that limit free paths to 20 nm, at 300 K": {"pure": 3.85, "with_defects": 3.3}, "with boundaries that limit free paths to 100 nm, at 300 K": {"pure": 6.29, "with_defects": 4.97}, "with boundaries that limit free paths to 1000 nm, at 300 K": {"pure": 9.77, "with_defects": 7.39}}, "below_which_half_of_the_heat_is_carried_by_relaxation_times_at_300_K": {"frequency_THz": {"pure": 1.6}, "free_path_nm": {"pure": 130}}, "mean_scattering_rates_of_phonons_at_300_K_per_ns": {"0.5 THz": {"by_the_defects": 0.16, "by_their_mass_alone": 0.013, "by_their_bonds_alone": 0.23, "in_the_pure_crystal": 4.2}, "1 THz": {"by_the_defects": 2.7, "by_their_mass_alone": 0.18, "by_their_bonds_alone": 150, "in_the_pure_crystal": 14}, "1.5 THz": {"by_the_defects": 16, "by_their_mass_alone": 0.85, "by_their_bonds_alone": 49, "in_the_pure_crystal": 32}, "2 THz": {"by_the_defects": 51, "by_their_mass_alone": 2.4, "by_their_bonds_alone": 49, "in_the_pure_crystal": 55}, "3 THz": {"by_the_defects": 62, "by_their_mass_alone": 11, "by_their_bonds_alone": 42, "in_the_pure_crystal": 120}, "4 THz": {"by_the_defects": 89, "by_their_mass_alone": 35, "by_their_bonds_alone": 78, "in_the_pure_crystal": 210}}}, "lowest_resonance": "none up to 4.8 THz, below which over 90% of the pure crystal's heat is carried", "the_guest's_neighbours": [{"to": "2 O", "distance_Å": 2.05, "stretching_constant_eV_per_Å2": 0.3}, {"to": "2 O", "distance_Å": 2.36, "stretching_constant_eV_per_Å2": -1.0}, {"to": "2 O", "distance_Å": 2.45, "stretching_constant_eV_per_Å2": -1.0}], "In's_neighbours_in_the_pure_crystal": [{"to": "2 O", "distance_Å": 2.13, "stretching_constant_eV_per_Å2": 5.9}, {"to": "2 O", "distance_Å": 2.21, "stretching_constant_eV_per_Å2": 3.4}, {"to": "2 O", "distance_Å": 2.22, "stretching_constant_eV_per_Å2": 3.3}], "principal_stiffnesses_against_moving_that_atom_alone_eV_per_Å2": {"Li": [1.4, 2.2, 2.7], "In in the pure crystal": [12.9, 16.7, 19.6]}}, "PBEsol": {"mean_conductivity_at_300_K_without_free_carriers_W_per_m_K": {"pure": 12.2, "1e17 per cm³": 12.2, "1e18 per cm³": 12.2, "1e19 per cm³": 11.9, "1e20 per cm³": 10.2, "1e21 per cm³": 5.65}, "defects_per_cm3_that_lower_it_by": {"a tenth": 5.2e+19, "half": 8e+20}, "with_1e20_defects_per_cm3": {"fall_at_300_K_percent": 17, "added_thermal_resistivity_at_300_K_m_K_per_kW": 16, "conductivity_at_300_K_with_part_of_the_scattering_W_per_m_K": {"the change of mass alone": 11.6, "the change of the bonds alone": 8.35}, "other_conductivities_W_per_m_K": {"at 200 K": {"pure": 21.1, "with_defects": 15.6}, "at 400 K": {"pure": 8.81, "with_defects": 7.73}, "at 600 K": {"pure": 5.85, "with_defects": 5.4}, "with boundaries that limit free paths to 20 nm, at 300 K": {"pure": 3.67, "with_defects": 3.22}, "with boundaries that limit free paths to 100 nm, at 300 K": {"pure": 6.1, "with_defects": 5.08}, "with boundaries that limit free paths to 1000 nm, at 300 K": {"pure": 9.62, "with_defects": 7.86}}, "below_which_half_of_the_heat_is_carried_by_relaxation_times_at_300_K": {"frequency_THz": {"pure": 1.5}, "free_path_nm": {"pure": 130}}, "mean_scattering_rates_of_phonons_at_300_K_per_ns": {"0.5 THz": {"by_the_defects": 0.096, "by_their_mass_alone": 0.015, "by_their_bonds_alone": 0.098, "in_the_pure_crystal": 4.2}, "1 THz": {"by_the_defects": 1.4, "by_their_mass_alone": 0.21, "by_their_bonds_alone": 5.8, "in_the_pure_crystal": 14}, "1.5 THz": {"by_the_defects": 7.3, "by_their_mass_alone": 0.98, "by_their_bonds_alone": 40, "in_the_pure_crystal": 31}, "2 THz": {"by_the_defects": 23, "by_their_mass_alone": 2.8, "by_their_bonds_alone": 64, "in_the_pure_crystal": 56}, "3 THz": {"by_the_defects": 56, "by_their_mass_alone": 11, "by_their_bonds_alone": 48, "in_the_pure_crystal": 120}, "4 THz": {"by_the_defects": 81, "by_their_mass_alone": 35, "by_their_bonds_alone": 76, "in_the_pure_crystal": 190}}}, "lowest_resonance": {"frequency_THz": 4.6}, "the_guest's_neighbours": [{"to": "2 O", "distance_Å": 2.07, "stretching_constant_eV_per_Å2": 0.4}, {"to": "2 O", "distance_Å": 2.32, "stretching_constant_eV_per_Å2": -0.7}, {"to": "2 O", "distance_Å": 2.41, "stretching_constant_eV_per_Å2": -0.8}], "In's_neighbours_in_the_pure_crystal": [{"to": "2 O", "distance_Å": 2.14, "stretching_constant_eV_per_Å2": 5.8}, {"to": "2 O", "distance_Å": 2.21, "stretching_constant_eV_per_Å2": 3.5}, {"to": "2 O", "distance_Å": 2.23, "stretching_constant_eV_per_Å2": 3.3}], "principal_stiffnesses_against_moving_that_atom_alone_eV_per_Å2": {"Li": [1.4, 2.2, 2.5], "In in the pure crystal": [12.3, 15.7, 18.3]}}}, "agreement": "At 300 K, 1e20 of these defects per cm³ lower the mean conductivity by 19% in r²SCAN, 23% in HSE06 and 17% in PBEsol. So the methods roughly agree on the added resistivity, whose largest value is 1.44 times the smallest. Beside that of the In that it replaces, the guest's mean stiffness is 87% lower in r²SCAN, 87% lower in HSE06 and 87% lower in PBEsol. In every method the change of the bonds alone scatters more than that of mass. The lowest resonance is at 3.9 THz in r²SCAN and 4.6 THz in PBEsol, but HSE06 has none in the range that was searched.", "structure": {"host": {"cell_in_Å": {"r²SCAN": {"a": 10.176}, "HSE06": {"a": 10.151}, "PBEsol": {"a": 10.17}}, "sites_in_r²SCAN": [["In", "8a", 0.0, 0.0, 0.0], ["In", "24d", 0.2838, 0.0, 0.25], ["O", "48e", 0.0954, 0.1402, 0.6321]], "starting_structure": "a measured one from the Crystallography Open Database"}, "the_guest's_place_in_r²SCAN_as_fractions_of_the_cell": [0.271, 0.0, 0.25], "nearby_atoms_in_r²SCAN_in_Å_from_the_guest_with_x_along_a_and_y_in_the_plane_of_a_and_b": [["Li", 0.0, 0.0, 0.0], ["O", -1.42, 0.98, 1.13], ["O", -1.42, -0.98, -1.13], ["O", 0.96, 1.39, -1.62], ["O", 0.96, -1.4, 1.62], ["O", 1.43, -1.51, -1.28], ["O", 1.43, 1.5, 1.28], ["In", -0.19, 2.16, 2.48], ["In", -0.19, -2.16, -2.48], ["In", 2.3, 0.0, -2.49], ["In", 2.3, 0.0, 2.49], ["In", 2.29, 2.5, -0.33], ["In", 2.29, -2.51, 0.33]]}, "notes": {"on all the methods": ["These values are for this defect alone, spread at random, with no clusters or precipitates. The higher concentrations may be far more than the crystal can dissolve.", "A charged defect comes with free carriers or with other defects that balance its charge, and their own scattering is left out, as is any heat that carriers conduct. For a shallow dopant, the free carriers can scatter more than the dopant does.", "The charge's pull on the ions is included only within the supercell. In 16 tests in r²SCAN, carrying it on to 11 Å by Coulomb's law typically raised the added resistivity by about 10% (from −4 to +21%), so it's probably a little low here, unless other charges screen that pull. The rates at the lowest frequencies typically rose by half, and at most nearly threefold, while some others fell. In 56 more tests it moved the lowest resonance by over 10% in about a tenth, and at most by a factor of two.", "Spin–orbit coupling is left out.", "In r²SCAN, the added resistivity at 1e20 per cm³ changes by 3.1% without the finest mesh of wavevectors, by relaxation times, and by 16% if the second neighbours' own force constants come from the strain alone. So the change in the bonds reaches far, and some of it probably lies beyond the atoms that were moved.", "The pure crystal's own force constants and scattering rates were calculated once beforehand, in 3,267 core-hours, which the runs below leave out.", "VASP prints its BRMIX warning once in a charged cell's first, rough run, since that starts from neutral atoms' density. That one is harmless."], "on r²SCAN": ["The guest is held so loosely that it would move by 0.20 Å (root mean square) along its softest direction at 300 K, against 0.07 Å in the pure crystal. Harmonic force constants describe that poorly, so these values are rough."], "on HSE06": ["The guest is held so loosely that it would move by 0.24 Å (root mean square) along its softest direction at 300 K, against 0.07 Å in the pure crystal. Harmonic force constants describe that poorly, so these values are rough."], "on PBEsol": ["The guest is held so loosely that it would move by 0.19 Å (root mean square) along its softest direction at 300 K, against 0.08 Å in the pure crystal. Harmonic force constants describe that poorly, so these values are rough."]}, "run_times": ["r²SCAN relaxation in VASP, 2 runs (80 atoms): 179 to 1,666 s each on 16 vCPUs (AMD EPYC).", "r²SCAN force constants in VASP, 3 runs (80 atoms): 913 to 2,814 s each on 16 vCPUs (AMD EPYC, Intel Xeon).", "the change in the force constants, and the supercell's stability, 4 runs: 2 s each on 4 vCPUs (AMD EPYC).", "r²SCAN relaxation in VASP (160 atoms): 1,877 s on 32 vCPUs (AMD EPYC).", "r²SCAN force constants in VASP, 4 runs (160 atoms): 2,151 to 3,101 s each on 32 vCPUs (AMD EPYC, Intel Xeon).", "the T-matrix, and the Boltzmann equation in phono3py, 3 runs: 232 to 430 s each on 16 vCPUs (AMD EPYC, Intel Xeon).", "the scattering's phase shifts, for any resonances, 3 runs: 87 s each on 16 vCPUs (Intel Xeon).", "HSE06 relaxation in VASP (80 atoms): 1,582 s on 32 vCPUs (Intel Xeon).", "HSE06 force constants in VASP, 4 runs (80 atoms): 1,330 to 2,217 s each on 32 vCPUs (AMD EPYC, Intel Xeon).", "PBEsol relaxation in VASP (80 atoms): 520 s on 16 vCPUs (AMD EPYC).", "PBEsol force constants in VASP (80 atoms): 1,302 s on 16 vCPUs (Intel Xeon)."]}